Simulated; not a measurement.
{"title": "Selective deposition: binding and first reactions of HfCl₄ [hafnium tetrachloride] on bare Co(0001)", "notation": "A star marks what is bound to the surface.", "series": [{"series": "Selective deposition: HfCl₄ [hafnium tetrachloride] on each surface", "what_changes": "the surface"}, {"series": "Selective deposition: each precursor on bare Co(0001)", "what_changes": "the precursor"}], "method": {"slab": "The slab was cut from the bulk crystal, with 4 atomic layers. The lowest 2 are held at the bulk's places. For this record DFT relaxed all but the 32 held atoms of the slab's 64 (Co₆₄), in a periodic cell of 9.85 by 9.85 Å at 120° (0.84 nm²) that is 25 Å high.", "dft": "Plane-wave PAW DFT in our DFT code, with a cutoff of 510 eV (around which the plane waves fade out), a 3×3 mesh of k-points shifted from Γ by 0.5 and 0.5 of a step, Gaussian smearing of 0.2 eV and a dipole correction. Each gas is one molecule in a box, at the same cutoff. Structures were converged on r²SCAN+rVV10's own forces, to 0.03 eV/Å unless a doubt says otherwise, by our optimiser, in which a learned potential only chooses the next point. Each energy is then a single point with a search for lower electronic states, magnetic ones included. That search keeps the slab's magnetic order.", "search_for_poses": "Poses of the whole molecule were proposed by the learned potential PET-MAD-S 1.6.0, the learned potential PET-OMat-S 1.0.0 and another learned potential, from 288 starts and by brief heating. DFT relaxed 6 of the lowest. The bound state is the lowest that stayed whole, of those and of the reactions' own starts, and a lower one may exist.", "search_for_reactions": "The sorts of reaction were chosen by rule, from the molecule's groups and the face's sites. Each was searched with the potential PET-OMat (PET-OMat-S 1.0, learned from PBE with spin), with D3(BJ) added, from many docked starts at a few sites of each kind and from the lowest poses, by climbing from half-made bonds and by driving them. DFT followed the likeliest paths of the likeliest sorts, going by their tops and by how firmly their products are held. A product is its own path's, and a lower one may lie at another site. A saddle has a negative curvature in DFT, and was followed down on both sides. No barrier was searched for between the gas, the bound state and a path's own start. A lower path, or another reaction altogether, may exist.", "states": "All of these are r²SCAN+rVV10's, unless a key names another method. An atom's number is its place in the cell, and a bonded neighbour is any atom within about 1.3 times the sum of the covalent radii, which at a saddle can be a mere contact. Energies count from the surface before the step, with any arriving gas far away. An imaginary wavenumber is from DFT's curvature along a direction that the optimiser's model gave, so its size is a lower limit. Atoms' moments are Hirshfeld's. Where a molecule has no bound empty level, its LUMO is a state of its box. A d band's centre is taken from 10 eV below the Fermi level to 5 eV above. The dipole is the whole cell's, and is positive where its positive end is on top. Lists of vibrations hold the other atoms still, and so can give a smaller imaginary one. Positions are those of the molecule and the atoms that hold it, with the vacuum along +z."}, "known_errors": ["This method's transition states missed our check against measurements: r²SCAN+rVV10 put 18 of 19, mostly of small molecules on silicon and metals, lower against the gas than experiments do, and was off by 0.38 eV on average (76% of their mean size, or 3.7 decades in a rate at 250 °C), and rev-vdW-DF2 by 0.30 eV (59%). A second check judged r²SCAN+rVV10's mean errors by pass marks that we fixed beforehand. Its measurements are mostly of small molecules, and its desorptions mostly of weakly bound ones, near 200 K. The 55 free-energy barriers to desorption from metals were 22% off, mostly too high, which passes, but is no better than guessing one value for all (rev-vdW-DF2 was 30% off, mostly too low, and misses). Without Au and Ag r²SCAN+rVV10's error is 32%, which would miss. The 31 on bare oxides and graphite were 18% off, which passes (rev-vdW-DF2 was 29% off, and misses). The 20 prefactors of desorption were 1.5 decades off, mostly too high, which only just passes, but is no better than guessing one value for all. The 16 free-energy barriers to a first reaction on metals were 26% off, mostly too low, which misses (rev-vdW-DF2 was 26% off, mostly too low, and misses). The 14 free-energy barriers to a layer's decomposition on metals were 51% off, mostly too high, which misses, and is no better than guessing one value for all (rev-vdW-DF2 was 50% off, and misses). The worst was four times too high, in a perfect layer that left its fragments no free site, and 3 more layers gave no value. The 10 chances that a precursor reacts at a collision were 4.2 decades off, too high in 8, which misses, and is no better than guessing one value for all (rev-vdW-DF2 was 4.0 decades off, too high in 8, and misses). About half of those references are our estimates from the dose that saturates a face, whereas the calculation is for its best site. The 12 chances that H₂ or CH₄ reacts at a collision with a metal were 1.6 decades off, too high in 12, which passes (rev-vdW-DF2 was 1.0 decades off, too high in 10, and passes). The 43 full layers' densities were 27% off, which misses. On metals the outcome was right for 42 of 43 molecules that react on heating, and 18 of 27 that leave whole, which misses. Another 5 of its slowest cases hadn't ended. No rate was checked for a precursor of Mo, Ru or Hf, on a native oxide, or for any precursor on a layer.", "In r²SCAN+rVV10, 39 bound states moved by 0.02 eV on average (1% of the binding), and by 0.2 eV at most. The tops of 34 fastest reactions moved by 0.11 eV (11% of the barrier): four were lower by 0.1 to 0.5 eV, and three were higher, the worst by 0.8 and 1.2 eV. Once a slower reaction's top fell by 0.5 eV, which made it the fastest. Both searches share their potentials and their rules for sites, so they can miss the same path.", "Four cases with cobalt's spin, three of them on its oxide, were repeated in VASP as r²SCAN+rVV10 single points. Of their 14 energies, 12 agree within 0.03 eV (by 1% of their mean size, on average). The other two are 0.4 and 1.1 eV higher in VASP (32% and 24%), which kept another spin in the first, and probably another electronic state in the second. Two repeats on the metal didn't finish.", "Outside the rates, energies are electronic ones, extrapolated to no smearing, with no zero-point, thermal or entropy terms and no spin–orbit coupling. They hold for this slab and coverage, and the slab's size wasn't varied for this case.", "The face is one ideal slab, without steps, defects or impurities other than any that its description names, and it carries one such molecule in each cell.", "These are calculated steps on ideal slabs, and no forecast of whether or where a film grows, even where the methods agree. A rule that we built on such steps called 22 of 50 published cases of selective deposition rightly (44%), where always saying “no selectivity” gets 25."], "binding": {"value": {"quantity": "adsorption energy, which is negative where it binds. With its sign turned it's the barrier to desorption, if none lies in the way of adsorption", "eV": {"r²SCAN+rVV10": -2.2, "optB88-vdW": -1.86, "rev-vdW-DF2": -1.86, "RPBE": 0.11}}, "relaxed_poses_above_the_lowest_in_r²SCAN+rVV10_eV": "0.00, 0.00, 0.00, 0.00, 0.07, 0.27. These are the relaxations' own energies, before any search for a lower magnetic state.", "held_by": "7 bonds between its Hf and the face's Co and 6 bonds between its Cl and the face's Co", "shortest_distances_Å": {"its Hf to the face's Co": 2.31, "its Cl to the face's Co": 2.52}, "its_most_stretched_bond": "Hf–Cl, by 11%", "states": {"the surface alone": {"bonded_neighbours_Å": {"Co59": "9 Co at 2.39 to 2.46", "Co64": "9 Co at 2.39 to 2.46"}, "bader_charges_e": {"Co59": -0.02, "Co64": -0.02}, "moments_muB": {"cell": 114.57, "Co59": 1.8, "Co64": 1.8}, "work_function_eV": 5.11, "d_band_centres_from_the_fermi_level_eV": {"Co59": -1.72, "Co64": -1.72}, "cell's_moment_by_method_muB": {"r²SCAN+rVV10": 114.6, "rev-vdW-DF2": 106.6, "optB88-vdW": 106.2, "RPBE": 107.5}, "dipole_e_Å": 0.02}, "the free molecule": {"bonded_neighbours_Å": {"Hf65": "Cl69 2.30, Cl66 2.30, Cl68 2.30, Cl67 2.30", "Cl68": "Hf65 2.30"}, "bader_charges_e": {"Hf65": 2.39, "Cl68": -0.6}, "homo_lumo_gap_eV": {"r²SCAN+rVV10": 5.88}}, "the bound molecule": {"bonded_neighbours_Å": {"Co59": "9 Co at 2.28 to 2.50, Hf65 2.31", "Co64": "9 Co at 2.46 to 2.51, Cl68 2.52, Hf65 3.13", "Hf65": "Co59 2.31, Co64 3.13, Co54 3.14, Co63 3.19, Co58 3.19, Co60 3.20, Co55 3.21, Cl67 2.45, Cl68 2.45, Cl66 2.49, Cl69 2.55", "Cl68": "Hf65 2.45, Co64 2.52"}, "bader_charges_e": {"Co59": -0.48, "Co64": 0.11, "Hf65": 2.03, "Cl68": -0.65, "sum over the atoms from the gas": -0.55}, "moments_muB": {"cell": 114.39, "Co59": 1.3, "Co64": 1.79, "Hf65": -0.34, "Cl68": -0.01}, "work_function_eV": 4.82, "dipole_e_Å": 0.16}}, "vibrations": {"method": "r²SCAN+rVV10, harmonic, with imaginary wavenumbers written as negative", "moving_atoms": "Cl4Hf", "zero_point_energy_less_the_reactants_eV": 0.0, "wavenumbers_per_cm": [291, 286, 253, 228, 168, 135, 134, 117, 115, 97, 91, 82, 55, 45, 39]}, "positions_Å": "Co54 2.47 2.85 12.13; Co55 1.22 5.00 12.04; Co58 4.93 2.85 12.04; Co59 3.71 4.97 11.77; Co60 2.44 7.11 12.05; Co63 6.16 4.98 12.04; Co64 4.92 7.10 12.13; Hf65 3.70 4.98 14.08; Cl66 1.56 6.22 14.31; Cl67 2.56 2.90 14.66; Cl68 4.94 7.01 14.65; Cl69 5.91 3.71 14.21"}, "reactions": [{"sort": "scission of its Hf–Cl bond", "equation": "HfCl₄ → HfCl₃* + Cl*", "reacting_bonds": {"where_the_path's_search_began": "with only the ligand brought to a Co atom bonded to nine Co", "bonds_to_break": ["Hf65–Cl67"], "pairs_that_the_search_drew_together": ["Cl67–Co49"]}, "outcome": "One saddle was found on the path.", "values": [{"quantity": "barrier, from the bound molecule to the highest saddle", "eV": {"r²SCAN+rVV10": 0.13, "optB88-vdW": 0.1, "rev-vdW-DF2": 0.12, "RPBE": -0.04}, "agreement": "The slab's 3 methods with dispersion span 0.03 eV, or 23% of r²SCAN+rVV10's value. RPBE, without dispersion, has the opposite sign to r²SCAN+rVV10."}, {"quantity": "energy of the highest saddle, from the reactants apart", "eV": {"r²SCAN+rVV10": -2.07, "optB88-vdW": -1.75, "rev-vdW-DF2": -1.74, "RPBE": 0.07}}, {"quantity": "reaction energy with all the products on the surface, from the reactants apart", "eV": {"r²SCAN+rVV10": -2.23, "optB88-vdW": -1.87, "rev-vdW-DF2": -1.85, "RPBE": -0.14}}], "notes": ["In the potential, 3 of the 32 paths that were found reached the product with no saddle."], "states": [{"state": "the path's start", "is": "a minimum", "energy_eV": -2.19, "lengths_Å": {"Hf65–Cl67": 2.45, "Cl67–Co49": 2.53}, "bonded_neighbours_Å": {"Co49": "9 Co at 2.46 to 2.51, Cl67 2.53, Hf65 3.13", "Hf65": "Co64 2.31, Co49 3.13, Co59 3.14, Co52 3.19, Co63 3.19, Co61 3.20, Co60 3.21, Cl67 2.45, Cl68 2.45, Cl69 2.49, Cl66 2.55", "Cl67": "Hf65 2.45, Co49 2.53"}, "bader_charges_e": {"Co49": 0.11, "Hf65": 2.03, "Cl67": -0.65, "sum over the atoms from the gas": -0.55}, "moments_muB": {"cell": 114.39, "Co49": 1.79, "Hf65": -0.34, "Cl67": -0.01}, "work_function_eV": 4.81, "dipole_e_Å": 0.16, "other_bonds_since_the_reactants": "Co49–Hf65, Co52–Hf65, Co52–Cl66, Co59–Hf65, Co59–Cl68, Co60–Hf65, Co60–Cl69, Co61–Hf65 and 4 more formed"}, {"state": "the saddle", "is": "a saddle", "energy_eV": -2.07, "lengths_Å": {"Hf65–Cl67": 2.64, "Cl67–Co49": 2.39}, "imaginary_wavenumber_per_cm": 41, "bonded_neighbours_Å": {"Co49": "9 Co at 2.37 to 2.50, Cl67 2.39, Hf65 2.86", "Hf65": "Cl68 2.34, Cl69 2.46, Cl66 2.51, Cl67 2.64, Co64 2.41, Co49 2.86, Co52 3.06, Co61 3.06", "Cl67": "Co49 2.39, Co53 2.65, Hf65 2.64"}, "bader_charges_e": {"Co49": 0.03, "Hf65": 2.07, "Cl67": -0.63, "sum over the atoms from the gas": -0.47}, "moments_muB": {"cell": 114.43, "Co49": 1.7, "Hf65": -0.3, "Cl67": 0.04}, "work_function_eV": 5.19, "dipole_e_Å": -0.01, "other_bonds_since_the_reactants": "Co52–Hf65, Co52–Cl66, Co53–Cl67, Co61–Hf65, Co61–Cl69 and Co64–Hf65 formed"}, {"state": "the path's end", "is": "a minimum", "energy_eV": -2.23, "lengths_Å": {"Hf65–Cl67": 3.98, "Cl67–Co49": 2.37}, "bonded_neighbours_Å": {"Co49": "Cl67 2.37, 9 Co at 2.41 to 2.53", "Hf65": "Cl66 2.35, Cl69 2.36, Cl68 2.38, Co64 2.37, Co59 3.12, Co60 3.30", "Cl67": "Co54 2.32, Co53 2.34, Co49 2.37"}, "bader_charges_e": {"Co49": 0.12, "Hf65": 2.08, "Cl67": -0.56, "sum over the atoms from the gas": -0.39}, "moments_muB": {"cell": 114.47, "Co49": 1.81, "Hf65": -0.24, "Cl67": 0.09}, "work_function_eV": 5.01, "dipole_e_Å": 0.07, "other_bonds_since_the_reactants": "Co53–Cl67, Co54–Cl67, Co59–Hf65, Co59–Cl68, Co60–Hf65 and Co64–Hf65 formed"}], "vibrations_at_its_top": {"method": "r²SCAN+rVV10, harmonic, with imaginary wavenumbers written as negative", "moving_atoms": "Cl4Hf", "zero_point_energy_less_the_reactants_eV": 0.0, "wavenumbers_per_cm": [349, 275, 249, 213, 172, 153, 142, 127, 119, 96, 79, 44, 40, 33, -20]}, "positions_Å": {"the saddle": "Co49 1.25 0.72 11.98; Co52 2.47 -1.45 12.04; Co53 3.69 0.71 12.05; Co61 -1.23 0.71 12.14; Hf65 0.38 -0.87 14.20; Cl66 2.49 -2.23 14.34; Cl67 2.14 1.10 14.16; Cl68 -0.81 -2.41 15.51; Cl69 -1.24 0.95 14.54", "the path's end": "Co49 1.20 0.68 12.06; Co53 3.73 0.70 12.06; Co54 2.44 2.88 12.03; Co59 -1.23 -3.54 12.13; Co60 -2.47 -1.41 11.95; Co64 0.00 -1.41 11.87; Hf65 -0.10 -1.54 14.24; Cl66 2.09 -1.88 15.02; Cl67 2.48 1.48 13.88; Cl68 -1.37 -3.48 14.72; Cl69 -1.19 0.41 14.98"}}], "rates": {"about": "Rates are by transition-state theory, from each named method's energies on r²SCAN+rVV10's structures, with a value for each temperature. The spread is the range of the methods' logarithms. rev-vdW-DF2 and optB88-vdW are close kin, so their agreement shows little. Gases are ideal, with their translation, rigid rotation, symmetry number and spin. Calculated vibrations are r²SCAN+rVV10's harmonic ones, of the whole molecule and of the surface's light atoms that it engages. A small imaginary one counts as real, and any under 50 cm⁻¹ is raised to that. Every site is taken to cover 0.2 nm², to match the calculated one, to ignore its neighbours and to trap each molecule that strikes it while it's empty. Desorption follows from that by detailed balance. “At once” marks a constant over kT/h, about 10¹³ s⁻¹, where this theory fails and no spread is given. A reaction's rate is how fast an unreacted site is converted for good, if that were its only reaction. A product can fall back until its by-product leaves, or until a further step uses it up, which is assumed to take a second. Only the time that a site spends unreacted is counted, so a rate can exceed that step's. The rate includes the wait for a molecule, so it can't exceed the collisions, and methods that all reach that limit may still differ on the barrier. Tunnelling, other conformers and a weakly bound molecule's free gliding are left out, so the spread isn't the whole error. These are single steps on an ideal face, and not rates of growth.", "celsius": [150, 250, 350, 450], "gas_pressure_Pa": 10, "log10_collisions_with_a_site_per_second": [4.2, 4.1, 4.1, 4.0], "the_whole_molecule": {"vibrations": "calculated", "entropy_of_adsorption_J_per_mol_K_at_250_C_and_1_bar": -169, "desorption": {"log10_prefactor_per_second_at_250_C": 16.7, "arrhenius_activation_energy_eV_at_250_C": {"r²SCAN+rVV10": 2.09, "rev-vdW-DF2": 1.75, "optB88-vdW": 1.75}, "log10_rate_constant_per_second": {"r²SCAN+rVV10": [-8.2, -3.4, -0.2, 2.1], "rev-vdW-DF2": [-4.2, -0.2, 2.5, 4.5], "optB88-vdW": [-4.2, -0.1, 2.5, 4.5], "spread": [4.0, 3.3, 2.7, 2.4]}}, "log10_share_of_sites_taken_if_it_did_not_react": {"r²SCAN+rVV10": [0.0, 0.0, 0.0, 0.0], "rev-vdW-DF2": [0.0, 0.0, 0.0, -0.6], "optB88-vdW": [0.0, 0.0, 0.0, -0.6], "spread": [0.0, 0.0, 0.0, 0.6]}}, "reactions": [{"equation": "HfCl₄ → HfCl₃* + Cl*", "note": "By r²SCAN+rVV10 at 150 °C its product mostly falls back, so its rate rests on the assumed further step, and would be higher if that is quicker, as when its parts move apart on the metal or one of them desorbs.", "vibrations": "calculated", "over_its_transition_state_from_the_bound_molecule": {"log10_prefactor_per_second_at_250_C": 12.3, "arrhenius_activation_energy_eV_at_250_C": {"r²SCAN+rVV10": 0.13, "rev-vdW-DF2": 0.12, "optB88-vdW": 0.1}, "log10_rate_constant_per_second": {"r²SCAN+rVV10": [10.8, 11.1, 11.3, 11.4], "rev-vdW-DF2": [10.9, 11.2, 11.4, 11.5], "optB88-vdW": [11.1, 11.3, 11.5, 11.6], "spread": [0.3, 0.2, 0.2, 0.2]}}, "log10_reverse_rate_constant_per_second": {"r²SCAN+rVV10": [10.0, 10.4, 10.6, 10.8], "rev-vdW-DF2": [10.7, 10.9, 11.1, 11.2], "optB88-vdW": [10.6, 10.9, 11.0, 11.2], "spread": [0.7, 0.5, 0.5, 0.4]}, "log10_rate_of_first_reaching_its_product_per_site_per_second": {"r²SCAN+rVV10": [4.2, 4.1, 4.1, 4.0], "rev-vdW-DF2": [4.2, 4.1, 4.1, 4.0], "optB88-vdW": [4.2, 4.1, 4.1, 4.0], "spread": [0.0, 0.0, 0.0, 0.0]}, "log10_rate_per_site_per_second": {"r²SCAN+rVV10": [0.8, 0.7, 0.7, 0.6], "rev-vdW-DF2": [0.2, 0.2, 0.2, -0.3], "optB88-vdW": [0.5, 0.5, 0.4, -0.1], "spread": [0.6, 0.5, 0.5, 0.9]}}]}, "run_times": ["placing of the adsorbate's starts, by geometry alone: 3 s on 4 vCPUs (AMD EPYC).", "relaxations with a learned potential, and not DFT, 2 runs (69 atoms): 2 to 16 s each on one shared H100.", "anneals by molecular dynamics, and relaxations with a learned potential, and not DFT, 2 runs (69 atoms): 23 to 31 s each on one shared H100.", "search for poses with the learned potential PET-MAD-S 1.6.0 and D3 (69 atoms): 926 s on 16 vCPUs (AMD EPYC).", "search for poses with the learned potential PET-OMat-S 1.0.0 and D3 (69 atoms): 541 s on 16 vCPUs (AMD EPYC).", "r²SCAN+rVV10 relaxation in our DFT code, with the learned potential PET-OMat choosing the steps, 8 runs (64 to 69 atoms): 384 to 745 s each on 16 vCPUs (AMD EPYC).", "r²SCAN+rVV10 single point in our DFT code, with a search for lower electronic states, 6 runs (64 to 69 atoms): 295 to 535 s each on 16 vCPUs (AMD EPYC, Intel Xeon).", "r²SCAN+rVV10 relaxation of a molecule in our DFT code, with the learned potential PET-MAD choosing the steps (5 atoms): 25 s on 8 vCPUs (AMD EPYC).", "r²SCAN+rVV10 single point of a molecule in our DFT code, with a search for lower electronic states (5 atoms): 30 s on 8 vCPUs (AMD EPYC).", "search for the step's paths with the learned potential PET-OMat and D3(BJ) (69 atoms): 1,352 s on 16 vCPUs (AMD EPYC).", "r²SCAN+rVV10 search for saddles and their ends in our DFT code, with the learned potential PET-OMat choosing the steps (69 atoms): 6,700 s on 16 vCPUs (AMD EPYC).", "rev-vdW-DF2 single point of a molecule in our DFT code, with a search for lower electronic states (5 atoms): 24 s on 8 vCPUs (AMD EPYC).", "optB88-vdW single point of a molecule in our DFT code, with a search for lower electronic states (5 atoms): 24 s on 8 vCPUs (AMD EPYC).", "RPBE single point of a molecule in our DFT code, with a search for lower electronic states (5 atoms): 12 s on 8 vCPUs (AMD EPYC).", "rev-vdW-DF2 single point in our DFT code, with a search for lower electronic states, 2 runs (64 to 69 atoms): 209 to 239 s each on 16 vCPUs (AMD EPYC, Intel Xeon).", "optB88-vdW single point in our DFT code, with a search for lower electronic states, 2 runs (64 to 69 atoms): 125 to 257 s each on 16 vCPUs (AMD EPYC).", "RPBE single point in our DFT code, with a search for lower electronic states, 2 runs (64 to 69 atoms): 110 to 313 s each on 16 vCPUs (AMD EPYC).", "rev-vdW-DF2 single points on 3 structures in our DFT code, with a search for lower electronic states (69 atoms): 787 s on 16 vCPUs (Intel Xeon).", "optB88-vdW single points on 3 structures in our DFT code, with a search for lower electronic states (69 atoms): 757 s on 16 vCPUs (Intel Xeon).", "RPBE single points on 3 structures in our DFT code, with a search for lower electronic states (69 atoms): 670 s on 16 vCPUs (AMD EPYC).", "r²SCAN+rVV10 force constants by finite differences in our DFT code, 3 runs (69 atoms): 2,197 to 2,742 s each on 16 vCPUs (AMD EPYC).", "r²SCAN+rVV10 force constants by finite differences in our DFT code (5 atoms): 136 s on 8 vCPUs (Intel Xeon)."]}